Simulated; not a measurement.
{"formula": "BaBiTaO6", "space_group": "P-31c", "property": "phonon spectrum", "method": {"name": "harmonic phonons by finite displacements in r²SCAN", "program": "Our DFT code for the forces and phonopy 4.13 for the interpolation, with our own scripts for the force constants and sums", "known_error": "In our tests of r²SCAN, 11 of 136 crystals with a measured structure had an imaginary mode, and in 7 crystals whose lowest mode was at 20i to 73i cm⁻¹, VASP's lay within 9 cm⁻¹ of it."}, "notes": ["The force constants are from frozen waves at 4 distinct wavevectors, on a superlattice that is at least 11 Å across.", "The LO–TO splitting is from Born charges and ε∞ found by perturbation theory in our DFT code with r²SCAN.", "The zone's boundary is listed only where a wave doubles the cell.", "The dispersion's lines are in the reciprocal axes of the conventional cell, and run from Γ up to the wave that doubles the primitive cell. A point with * is interpolated, which is least sure for the lowest branches, and can make a real mode imaginary. At ζ = 0 the longitudinal modes have their shift for that direction.", "A negative frequency is an imaginary one.", "The vibrations are calculated without spin–orbit coupling, which can shift them with such heavy atoms.", "The remaining notes are on the crystal's structure and ground state.", "The gap in r²SCAN is typically 20 to 30% too narrow, by our tests."], "caution": "Some of these results are doubtful; see the notes after them.", "values": {"has_imaginary_modes": null, "highest_frequency_cm-1": 714, "optical_frequencies_at_gamma_cm-1": [45, 45, 64, 66, 69, 72, 72, 84, 84, 93, 133, 144, 144, 162, 162, 202, 215, 215, 216, 216, 216, 230, 250, 253, 253, 261, 261, 416, 416, 422, 422, 450, 450, 462, 462, 478, 500, 502, 502, 507, 507, 510, 570, 570, 577, 578, 579, 579, 598, 708, 709], "frequencies_at_zone_boundary_cm-1": {"M": [-5, 37, 41, 48, 64, 66, 74, 76, 82, 92, 95, 103, 137, 148, 148, 151, 158, 164, 187, 189, 189, 203, 222, 224, 225, 232, 261, 267, 318, 323, 426, 426, 453, 454, 456, 457, 460, 474, 477, 493, 494, 509, 540, 541, 558, 565, 566, 575, 577, 597, 599, 608, 712, 712], "A": [29, 29, 29, 29, 47, 47, 67, 67, 80, 80, 80, 80, 132, 132, 153, 153, 153, 153, 207, 207, 215, 215, 215, 215, 243, 243, 257, 257, 257, 257, 419, 419, 419, 419, 456, 456, 456, 456, 502, 502, 504, 504, 504, 504, 575, 575, 575, 575, 577, 577, 598, 598, 708, 708], "L": [37, 37, 41, 41, 57, 57, 78, 78, 90, 90, 97, 97, 142, 142, 148, 148, 161, 161, 187, 187, 198, 198, 222, 222, 229, 229, 265, 265, 321, 321, 426, 426, 454, 454, 456, 456, 466, 466, 488, 488, 499, 499, 538, 538, 564, 564, 570, 570, 587, 587, 604, 604, 712, 712]}, "dispersion_cm-1": {"(ζ, 0, 0)": {"ζ = 0": [0, 0, 0, 45, 45, 64, 66, 69, 72, 72, 84, 91, 93, 133, 144, 146, 162, 162, 202, 215, 216, 216, 216, 219, 230, 250, 253, 261, 261, 310, 416, 422, 422, 446, 450, 462, 462, 478, 487, 500, 502, 507, 507, 510, 569, 570, 577, 578, 579, 579, 598, 623, 708, 709], "ζ = 1/4*": [13, 30, 37, 52, 59, 68, 69, 77, 80, 84, 87, 93, 94, 119, 151, 153, 155, 167, 203, 203, 209, 210, 223, 225, 227, 238, 256, 264, 309, 314, 415, 418, 448, 453, 455, 463, 471, 477, 482, 487, 495, 501, 527, 531, 553, 568, 571, 577, 578, 587, 604, 616, 709, 712], "ζ = 1/2": [-5, 37, 41, 48, 64, 66, 74, 76, 82, 92, 95, 103, 137, 148, 148, 151, 158, 164, 187, 189, 189, 203, 222, 224, 225, 232, 261, 267, 318, 323, 426, 426, 453, 454, 456, 457, 460, 474, 477, 493, 494, 509, 540, 541, 558, 565, 566, 575, 577, 597, 599, 608, 712, 712]}, "(ζ, ζ, 0)": {"ζ = 0": [0, 0, 0, 45, 45, 64, 66, 69, 72, 72, 84, 91, 93, 133, 144, 146, 162, 162, 202, 215, 216, 216, 216, 219, 230, 250, 253, 261, 261, 310, 416, 422, 422, 446, 450, 462, 462, 478, 487, 500, 502, 507, 507, 510, 569, 570, 577, 578, 579, 579, 598, 623, 708, 709], "ζ = 1/3*": [40, 40, 54, 54, 72, 72, 79, 80, 86, 86, 95, 96, 148, 148, 153, 153, 154, 155, 170, 170, 199, 199, 230, 232, 232, 235, 257, 257, 322, 326, 444, 444, 448, 448, 454, 456, 466, 466, 481, 490, 490, 509, 526, 526, 564, 564, 569, 569, 589, 597, 604, 604, 712, 712], "ζ = 1/2": [-5, 37, 41, 48, 64, 66, 74, 76, 82, 92, 95, 103, 137, 148, 148, 151, 158, 164, 187, 189, 189, 203, 222, 224, 225, 232, 261, 267, 318, 323, 426, 426, 453, 454, 456, 457, 460, 474, 477, 493, 494, 509, 540, 541, 558, 565, 566, 575, 577, 597, 599, 608, 712, 712]}, "(0, 0, ζ)": {"ζ = 0": [0, 0, 0, 45, 45, 64, 69, 69, 72, 72, 84, 84, 130, 133, 144, 144, 162, 162, 204, 215, 215, 216, 216, 216, 230, 250, 253, 253, 261, 261, 416, 416, 422, 422, 450, 450, 462, 462, 500, 502, 502, 503, 507, 507, 570, 570, 577, 578, 579, 579, 598, 599, 708, 709], "ζ = 1/4*": [15, 15, 25, 40, 40, 62, 66, 68, 75, 75, 83, 83, 131, 133, 147, 147, 159, 159, 204, 212, 215, 215, 216, 216, 235, 248, 255, 255, 260, 260, 417, 417, 421, 421, 452, 452, 460, 460, 500, 502, 502, 503, 506, 506, 572, 572, 577, 578, 578, 578, 598, 598, 708, 709], "ζ = 1/2": [29, 29, 29, 29, 47, 47, 67, 67, 80, 80, 80, 80, 132, 132, 153, 153, 153, 153, 207, 207, 215, 215, 215, 215, 243, 243, 257, 257, 257, 257, 419, 419, 419, 419, 456, 456, 456, 456, 502, 502, 504, 504, 504, 504, 575, 575, 575, 575, 577, 577, 598, 598, 708, 708]}}, "density_of_states": {"bin_width_cm-1": 40, "percent_of_modes": [4, 12, 8, 8, 5, 11, 4, 2, 1, 0, 4, 12, 7, 4, 10, 4, 0, 4], "percent_imaginary": "<0.1"}, "mean_frequency_cm-1": null, "zero_point_energy_meV_per_atom": null, "vibrational_entropy_J_per_K_mol_atoms": null, "isochoric_heat_capacity_J_per_K_mol_atoms": null}, "structure": {"cell": {"a": 5.516, "c": 11.36}, "sites": [["Ba", "2b", 0, 0, 0], ["Bi", "2c", "1/3", "2/3", 0.25], ["Ta", "2d", "2/3", "1/3", 0.25], ["O", "12i", 0.0144, 0.3977, 0.6493]], "relaxed_in": "r²SCAN", "starting_structure": "a calculated one from the Alexandria database"}, "ground_state": {"method": "r²SCAN", "program": "our DFT code", "energy_above_hull_meV_per_atom": 50, "magnetic_order": "none"}, "notes_on_the_results": {"notes": ["It isn't settled whether any mode is imaginary. The lowest calculated mode is 5i cm⁻¹ at M. That mode's stiffness is within the calculation's noise of zero. It has 47% of its kinetic energy on Ba, 30% on Ta, 13% on Bi and 11% on O. Ba moves furthest.", "The optical frequencies at Γ are without the shift of the longitudinal modes, which takes none above the highest.", "The sums over the modes don't count as values, since they need every mode to be real, which is in doubt. With every imaginary mode taken as a real one of the same size, the sums over the zone give a mean frequency of 319 cm⁻¹, a zero-point energy of 59.3 meV per atom, and at 298 K an entropy of 24.8 and a heat capacity of 19.7 J/(K·mol of atoms). The lowest gap in the spectrum runs from 327 to 414 cm⁻¹."]}, "run_times": {"this_property": ["Our DFT code, r²SCAN single point (18 atoms, 96 k-points): 17 s on 4 vCPUs (AMD EPYC).", "Our DFT code, r²SCAN single point, 47 runs: from 10 s (18 atoms, 96 k-points) to 42 s (36 atoms, 48 k-points) on 16 vCPUs (AMD EPYC), summing to 19 min.", "Our DFT code, r²SCAN DFPT permittivity and Born charges with their ground state (18 atoms, 75 k-points, further k-points of its own for the field's response): 13 s on 16 vCPUs (AMD EPYC).", "phonopy, phonon spectrum and thermal properties from given force constants (18 atoms): 7 s on 4 vCPUs (AMD EPYC).", "phonopy, phonon density of states from given force constants (18 atoms): 3 s on 4 vCPUs (AMD EPYC).", "phonopy, phonon dispersion from given force constants (18 atoms): 2 s on 4 vCPUs (AMD EPYC).", "Together these used 5.1 vCPU-hours."]}}